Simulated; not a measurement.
{"formula": "IrI2Cl", "space_group": "C2/m", "property": "Bader charges", "method": {"name": "r²SCAN+rVV10, with Bader's analysis of the density", "program": "our DFT code", "known_error": "In our tests on over 100 crystals, our DFT code's and VASP's mean charges of an element differed by 0.01 e in the median, and by about 0.3 e at most, in perchlorates, where our DFT code's match a calculation with all the electrons."}, "notes": ["A Bader charge is not an oxidation state: in a salt it's usually smaller, and in an alloy it also counts how the atoms share the space.", "Our own script averages the atoms' charges, and gives any maximum of the density on a bond between two like atoms of a non-metal or metalloid to those atoms.", "The values leave out spin–orbit coupling.", "The remaining notes are on the crystal's structure and ground state.", "In our tests on compounds of Rh, Ir, Pd, Pt or Au with oxygen or a halogen, the gap in r²SCAN+rVV10 was typically 30 to 50% narrower than HSE06's, which may itself be too wide."], "structure": {"cell": {"a": 6.719, "b": 11.167, "c": 6.713, "beta": 108.14}, "sites": [["Ir", "4g", 0, 0.1611, 0], ["I", "8j", 0.2437, 0.3261, 0.2325], ["Cl", "4i", 0.1987, 0, 0.2074]], "relaxed_in": "r²SCAN+rVV10", "starting_structure": "a calculated one, made by putting other elements into a structure from the Materials Project or the Crystallography Open Database and relaxing it with the learned potential PET-OMat"}, "values": {"mean_charges_e": {"Ir": 0.43, "I": 0.0, "Cl": -0.43}, "mean_basin_volumes_Å3": {"Ir": 17.3, "I": 37.2, "Cl": 27.3}}, "ground_state": {"method": "r²SCAN+rVV10", "program": "our DFT code", "energy_above_hull_meV_per_atom": 18, "magnetic_order": "none"}, "run_times": {"this_property": ["Our DFT code, r²SCAN+rVV10 single point with Bader charges (8 atoms, 180 k-points): 26 s on 4 vCPUs (Intel Xeon)."]}}